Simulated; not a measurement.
{"formula": "PdSe", "space_group": "P4_2/m", "property": "surface energy and work function", "of": {"face": "(1 0 0)", "termination": "half a plane of Pd, with 2 Se at 1.31 Å beneath it as cut"}, "method": {"name": "r²SCAN on a slab", "program": "dft", "known_error": "In our r²SCAN tests, work functions were 0.2 eV too low on average and up to 0.7 (37 faces of 16 crystals), and five elements' mean surface energies within 21% of measurement; compounds' are untested."}, "notes": ["The surface stress is rough: in our test on one face of a metal, it went from 0.8 to 1.9 N/m with the mesh and the thickness.", "The cut leaves half of one plane on each side, and a face that ends in a whole plane can have very different values.", "The cut breaks 12.7 Pd–Se (2.44 to 2.47 Å) bonds per nm², for the two new faces together.", "The slab is bare and stoichiometric. A learned potential (PET-OMat) chose its cut and starting positions, from which r²SCAN relaxed it. A reconstruction may have been missed, and no other thickness was tried."], "caution": "Some of these results are doubtful; see the notes after them.", "structure": {"cell": {"a": 6.789, "c": 6.96}, "sites": [["Pd", "2c", 0, 0.5, 0], ["Pd", "2e", 0, 0, 0.25], ["Pd", "4j", 0.4683, 0.2599, 0], ["Se", "8k", 0.1935, 0.3077, 0.229]], "relaxed_in": "r²SCAN", "starting_structure": "a calculated one from the Materials Project", "slab": {"atoms": 64, "thickness_A": 13.6, "surface_cell": {"a": 6.79, "b": 13.92, "gamma": 90.0}}}, "values": {"surface_energy_J_per_m2": 0.8, "work_function_eV": 5.31, "tensile_surface_stress_averaged_over_directions_N_per_m": 0.4, "outer_atoms_move_out_from_slab_middle_A": {"Pd": {"least": -1.18, "greatest": -1.05}}}, "ground_state": {"method": "r²SCAN", "program": "dft", "energy_above_hull_meV_per_atom": 0, "magnetic_order": "none"}, "notes_on_the_results": {"notes": ["Relaxing forms new Pd–Se bonds of 2.41 Å in place of severed ones.", "It moves Pd atoms by up to 2.1 Å, so the values are of a face that has rearranged, and may no longer end as it was cut.", "Another cut of this face gives 0.84 J/m², as the mean of its two sides.", "The remaining notes are on the crystal's structure and ground state.", "The ground state's bands, in r²SCAN, touch or overlap only slightly, and that functional can close a real gap."]}, "run_times": {"this_property": ["The learned potential PET-OMat, first guess at the structure, which DFT may not use (16 atoms): 11 s on 4 vCPUs (AMD EPYC).", "The learned potential PET-OMat, screening and relaxations of candidate slabs, 4 runs (at most 112 atoms): from 65 s (1 face) to 8.6 min (13 faces) on 16 vCPUs, summing to 14 min.", "r²SCAN relaxation in a fixed cell, 5 runs (cell with vacuum): from 2.1 min (32 atoms, 36 k-points, 9 steps) to 6.4 min (64 atoms, 18 k-points, 8 steps) on 16 vCPUs (AMD EPYC), summing to 20 min.", "r²SCAN single point, 9 runs: from 51 s (16 atoms, 640 k-points) to 3.6 min (64 atoms, 32 k-points, cell with vacuum) on 16 vCPUs (AMD EPYC), summing to 17 min.", "r²SCAN single point with band energies (64 atoms, 30 k-points, bands at 14 k-points, cell with vacuum): 2.7 min on 16 vCPUs (AMD EPYC).", "Together these used 14 vCPU-hours.", "These runs were for 5 cuts of its faces together."]}}